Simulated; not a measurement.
{"formula": "ScMnAl5", "space_group": "P4/mmm", "property": "altermagnetism and spin splitting", "method": {"name": "r²SCAN", "program": "dft", "known_error": "Its classing of a given order agreed with a second analysis for all 137 antiferromagnets in our tests, so it is as sure as the calculated order and structure."}, "notes": ["In the calculated order, spins are opposed in all of the Mn–Mn pairs at 4.21 Å and in none at 5.95 Å. The real crystal's pattern can be another.", "The remaining notes are on the crystal's structure and ground state.", "r²SCAN can give a metal moments that are too large, or that the real one lacks, and can choose the wrong order."], "caution": "The crystal's structure or ground state is in some doubt; see the notes after the results.", "values": {"is_altermagnet": false, "largest_spin_moment_within_a_sphere_μB": 2.53}, "structure": {"cell": {"a": 4.209, "c": 6.683}, "sites": [["Sc", "1a", 0, 0, 0], ["Mn", "1b", 0, 0, 0.5], ["Al", "1c", 0.5, 0.5, 0], ["Al", "4i", 0, 0.5, 0.2989]], "relaxed_in": "r²SCAN", "starting_structure": "a calculated one from the Alexandria database"}, "ground_state": {"method": "r²SCAN", "program": "dft", "energy_above_hull_meV_per_atom": 64, "magnetic_order": "antiferromagnetic"}, "notes_on_the_results": {"notes": ["It isn't an altermagnet, since a translation takes one spin's atoms to the other's, which makes the two spins' bands the same at every k-point. None of the orders that were searched is one.", "The remaining notes are on the crystal's structure and ground state.", "Against the structure on which the magnetic orders were first compared, the lowest one's relaxation strains the crystal by up to 1.1%."]}}